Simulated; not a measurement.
{"formula": "Ca3Ge(SO4)2(OH)6·3H2O", "space_group": "P6_3/mmc", "property": "band gap under pressure", "method": {"name": "r²SCAN, from cells of slightly less and more volume with the shape and atoms relaxed, at 0 K", "program": "dft", "known_error": "In our tests of r²SCAN on nine mostly stiff crystals without moments, the gap's dE/d ln V was on average 1.0 eV from the measured one and its dE/dP 7 meV per GPa, though a soft crystal's error per GPa can be many times that."}, "notes": ["The remaining notes are on the crystal's structure and ground state.", "The gap in r²SCAN is typically 20 to 30% too narrow, by our tests."], "values": {"gap_slope_with_pressure_meV_per_GPa": 74.4, "gap_slope_with_log_volume_eV": -4.12, "least_direct_gap_slope_with_log_volume_eV": -4.12, "hydrostatic_bulk_modulus_GPa": 55.3}, "structure": {"cell": {"a": 8.486, "c": 10.824}, "sites": [["Ca", "6h", 0.1517, 0.3034, 0.25], ["Ge", "2a", 0, 0, 0], ["H", "12k", 0.156, 0.312, 0.5598], ["H", "12k", 0.4492, 0.8984, 0.6809], ["S", "4f", "1/3", "2/3", 0.0254], ["O", "4f", "1/3", "2/3", 0.6118], ["O", "6h", 0.508, 0.016, 0.25], ["O", "12k", 0.101, 0.202, 0.6099], ["O", "12k", 0.2382, 0.4764, 0.0685]], "relaxed_in": "r²SCAN", "starting_structure": "a measured one from the Crystallography Open Database"}, "ground_state": {"method": "r²SCAN", "program": "dft", "energy_above_hull_meV_per_atom": 0, "band_gap_eV": 5.54, "magnetic_order": "none"}, "notes_on_the_results": {"notes": ["With 2% less and more volume (steps of 0.02 in ln V), and the shape and atoms relaxed, the pressure changes by +1.18 and −1.04 GPa, which is a bulk modulus of 55.3 GPa. Each 1% of volume changes a by 0.41% and c by 0.17%.", "The r²SCAN gap changes by +82 meV when squeezed and by −83 meV when stretched, so dE/d ln V is −4.12 eV and dE/dP is 74.4 meV per GPa.", "The gap stays direct, so the least direct gap has nearly the same slope."]}, "run_times": {"this_property": ["r²SCAN relaxation in a fixed cell, 5 runs (70 atoms, 100 k-points): from 21 s (2 steps) to 46 s (6 steps) on 16 vCPUs (AMD EPYC), summing to 2.6 min.", "r²SCAN single point with band energies, 3 runs (70 atoms, 3×3×3 k-mesh, bands at 24 k-points): 11 to 21 s each on 16 vCPUs (AMD EPYC), summing to 49 s.", "Together these used 55 vCPU-minutes."]}}